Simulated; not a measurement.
{"material": "WSeTe on BiTeI", "family": "stacked monolayers of unlike semiconductors", "design": {"first": "BiTeI", "second": "WSeTe"}, "what": "The band offsets of one monolayer on another. The barrier for an electron is the second sheet's conduction edge less the first's, and for a hole the first's valence edge less the second's. Where a sheet's two faces are of different elements, the one named last faces the other sheet. A polar sheet's free structure may be given either way up. No sheet's stability was tested. Structures are Cartesian, in Å.", "method": "The programs are VASP 6.6.1 (our patched build r9) and our DFT code, both without spin polarisation. Each free sheet is relaxed in r²SCAN+rVV10 in VASP, within its structure type, after a rough relaxation in PBEsol. Its band edges against the vacuum are from HSE06 in VASP, plus a shift by spin–orbit coupling. Its r²SCAN edges, which are given for comparison, are also VASP's, without the coupling. For BiTeI, the spin–orbit shift is the difference between HSE06's bands with and without the coupling, in our DFT code. That sheet's bands are then interpolated onto a finer k-mesh, with the help of r²SCAN's bands with the coupling, also from our DFT code. The rise in the vacuum level across BiTeI is from HSE06 in VASP, plus what the coupling adds to it in our DFT code's HSE06. For WSeTe, the spin–orbit shift is from r²SCAN in VASP. The rise in the vacuum level across WSeTe is from HSE06 in VASP, without the coupling. A slightly strained common cell gives the spacing, the binding and the dipole that joining makes, which is added to the offsets. The stack is relaxed in r²SCAN+rVV10 in VASP, with no dipole correction. Its binding and dipole are from single points in r²SCAN+rVV10 in our DFT code, with a dipole correction and without spin–orbit coupling. The common cell stands for a twisted or incommensurate stack, on which the spacing and binding depend. The sheets' mixing of states and screening of each other are left out, as are excitons, and an alloy is one ordered cell. The check against measurements used only VASP, with spin–orbit shifts from r²SCAN, so the steps in our DFT code are untested against measurement.", "check_against_measurements": {"summary": "No barrier for electrons was scored against a measurement in this family. Five between dichalcogenides of Mo, W or Pt were missed by 0.07 eV on average (Baranowski 2017, Li 2021, Catanzaro 2023, Zhao 2024, Zhang 2025). The one that was found for another sheet, from MoS₂ into BN, is converted from two measurements for holes that disagree (Xing 2020, Huberich 2026), and the calculation is 1.3 eV under their mean. The barrier for holes failed its check, mostly through doubtful measurements that it missed by up to 2.8 eV, as from WSe₂ into SnS₂ (Zribi 2019). It was 0.4 to 0.5 eV too small into BN from three dichalcogenides (Ulstrup 2019, Sushko 2020, Magorrian 2022), and 0.4 too large from MoSe₂ into PbI₂ (Xiao 2020). From WS₂ into GaS it is 0.97 eV, against 0.58 for stoichiometric GaS and 0.92 for a sulphur-poor film (Lu 2021). The least change below is a guess from those misses. No binding energy was checked.", "properties": {"barrier for electrons": {"bar": "unchecked", "least_change_taken_as_resolved": "0.6 eV"}}, "failed": {"barrier for holes": "an error in a change of 1.12 eV, against a bar of 0.35 and 1.07 for predicting no change, mostly through three doubtful measurements among nine"}}, "caution": "Some of these results are doubtful; see the notes after them.", "first": {"name": "BiTeI", "formula": "BiTeI", "structure_type": "octahedra, like CdI₂", "edges_against_the_facing_vacuum_eV": {"r2SCAN": {"valence": -6.195, "conduction": -4.311}, "HSE06": {"valence": -6.44, "conduction": -4.316}, "HSE06_with_spin_orbit_shift": {"valence": -6.296, "conduction": -5.323}}, "edges_in_this_cell's_zone": ["0.24 Å⁻¹ from Γ", "0.07 Å⁻¹ from Γ"], "gap_eV": 0.974, "least_direct_gap_eV": 1.144, "vacuum_rise_from_far_to_facing_side_eV": 0.572, "before_relaxing": {"symbols": ["I", "Bi", "Te"], "cell": [[4.3043, 0.0, 0.0], [-2.15215, 3.727633, 0.0], [0.0, 0.0, 17.378938]], "positions": [[0.0, 2.485089, 7.0], [0.0, 0.0, 8.698362], [2.15215, 1.242544, 10.378938]]}, "relaxed": {"symbols": ["I", "Bi", "Te"], "cell": [[4.355657, 0.0, 0.0], [-2.177829, 3.77211, 0.0], [0.0, 0.0, 17.788384]], "positions": [[-0.0, 2.51474, 7.0], [-0.0, 0.0, 9.077752], [2.177829, 1.25737, 10.788384]]}}, "second": {"name": "WSeTe", "formula": "WTeSe", "structure_type": "trigonal prisms, like MoS₂", "edges_against_the_facing_vacuum_eV": {"r2SCAN": {"valence": -4.731, "conduction": -3.255}, "HSE06": {"valence": -4.903, "conduction": -3.104}, "HSE06_with_spin_orbit_shift": {"valence": -4.648, "conduction": -3.154}}, "edges_in_this_cell's_zone": ["K", "K"], "gap_eV": 1.493, "least_direct_gap_eV": 1.493, "vacuum_rise_from_far_to_facing_side_eV": -0.772, "before_relaxing": {"symbols": ["Se", "W", "Te"], "cell": [[3.3667, 0.0, 0.0], [-1.68335, 2.915648, 0.0], [0.0, 0.0, 17.626594]], "positions": [[-0.0, 1.943765, 7.0], [0.0, 0.0, 8.681272], [-0.0, 1.943765, 10.626594]]}, "relaxed": {"symbols": ["Se", "W", "Te"], "cell": [[3.420132, 0.0, 0.0], [-1.710066, 2.961921, 0.0], [0.0, 0.0, 17.471381]], "positions": [[-0.0, 1.974614, 7.0], [-0.0, 0.0, 8.614194], [-0.0, 1.974614, 10.471381]]}}, "alignment": "type III, with the conduction edge of BiTeI 0.60 eV below the valence edge of WSeTe", "barriers_from_first_into_second_eV": {"electron": 2.095, "hole": -1.576}, "stack": {"principal_strains": [[0.0196, 0.0196], [-0.0185, -0.0185]], "spacing_A": 3.824, "rigid_binding_meV_per_A2": 13.4, "rise_of_second_sheet_by_the_dipole_eV": -0.073, "before_relaxing": {"symbols": ["I", "Bi", "Te", "I", "Bi", "Te", "I", "Bi", "Te", "I", "Bi", "Te", "Se", "W", "Te", "Se", "W", "Te", "Se", "W", "Te", "Se", "W", "Te", "Se", "W", "Te", "Se", "W", "Te", "Se", "W", "Te"], "cell": [[8.88167, 0.0, 0.0], [-4.440836, 7.691752, 0.0], [0.0, 0.0, 24.886765]], "positions": [[0.0, 2.563917, 10.788384], [0.0, 0.0, 8.710632], [2.220418, 1.281959, 7.0], [-2.220418, 6.409793, 10.788384], [-2.220418, 3.845876, 8.710632], [0.0, 5.127835, 7.0], [4.440835, 2.563917, 10.788384], [4.440835, 0.0, 8.710632], [6.661253, 1.281959, 7.0], [2.220417, 6.409793, 10.788384], [2.220417, 3.845876, 8.710632], [4.440835, 5.127835, 7.0], [5.38524, 0.902548, 17.886765], [6.654049, 2.367643, 16.272571], [5.38524, 0.902548, 14.415384], [2.84762, 3.100191, 17.886765], [4.116429, 4.565287, 16.272571], [2.84762, 3.100191, 14.415384], [-2.227621, 7.495478, 17.886765], [3.482025, 1.268822, 16.272571], [-2.227621, 7.495478, 14.415384], [0.309999, 5.297835, 17.886765], [1.578809, 6.76293, 16.272571], [0.309999, 5.297835, 14.415384], [-0.324405, 2.001369, 17.886765], [0.944405, 3.466465, 16.272571], [-0.324405, 2.001369, 14.415384], [3.482024, 6.396656, 17.886765], [0.31, 0.17, 16.272571], [3.482024, 6.396656, 14.415384], [6.019644, 4.199013, 17.886765], [-1.593215, 5.664108, 16.272571], [6.019644, 4.199013, 14.415384]]}, "relaxed": {"symbols": ["I", "Bi", "Te", "I", "Bi", "Te", "I", "Bi", "Te", "I", "Bi", "Te", "Se", "W", "Te", "Se", "W", "Te", "Se", "W", "Te", "Se", "W", "Te", "Se", "W", "Te", "Se", "W", "Te", "Se", "W", "Te"], "cell": [[8.88167, 0.0, 0.0], [-4.440836, 7.691752, 0.0], [0.0, 0.0, 25.072721]], "positions": [[0.006118, 2.572818, 10.715139], [-0.000436, -0.000554, 8.665889], [2.218599, 1.282592, 7.001121], [-2.219242, 6.398706, 10.722887], [-2.220169, 3.849412, 8.670512], [9.1e-05, 5.128155, 7.0], [4.442683, 2.563949, 10.729197], [4.443948, -0.001628, 8.670871], [6.661656, 1.27905, 7.000922], [2.211203, 6.411861, 10.725778], [2.217271, 3.844498, 8.670102], [4.442069, 5.129786, 7.000804], [5.38538, 0.900543, 18.069577], [6.649975, 2.368753, 16.434432], [5.386697, 0.901055, 14.542523], [2.847796, 3.100482, 18.070291], [4.117467, 4.562943, 16.431762], [2.843411, 3.101993, 14.544289], [-2.223303, 7.494978, 18.07094], [3.484544, 1.271976, 16.432902], [-2.228031, 7.502138, 14.553507], [0.308479, 5.299227, 18.067581], [1.578154, 6.760876, 16.429315], [0.308364, 5.296859, 14.538129], [-0.325505, 2.003268, 18.072721], [0.944374, 3.469761, 16.433533], [-0.32724, 1.996348, 14.561829], [3.480921, 6.3938, 18.070369], [0.311368, 0.16804, 16.440826], [3.489035, 6.396749, 14.551034], [6.019055, 4.2006, 18.069386], [-1.593227, 5.662835, 16.429422], [6.020172, 4.198327, 14.540587]]}}, "notes_on_the_results": {"warnings": ["Whatever its alignment is said to be, the junction has next to no gap, by HSE06's or r²SCAN's edges or at the k-points of the strained stack. Electrons can then cross between the sheets, which the stack's coarse k-mesh counts badly, so the dipole, the barriers and the type of alignment are unreliable."]}, "run_times": ["HSE06 bands of a free sheet in our DFT code, on 12×12 k-points (3 atoms): 35 s on 16 vCPUs (Intel Xeon).", "HSE06 bands of a free sheet with spin–orbit coupling in our DFT code, on 12×12 k-points (3 atoms): 598 s on 16 vCPUs (Intel Xeon).", "r²SCAN bands of a free sheet with spin–orbit coupling in our DFT code, on 24×24 k-points (3 atoms): 79 s on 16 vCPUs (Intel Xeon).", "single point in r²SCAN+rVV10, in our DFT code, 3 runs (12 to 33 atoms): 14 to 19 s each on 8 vCPUs (AMD EPYC)."]}